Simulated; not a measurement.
{"formula": "Sc2Co3Cu", "space_group": "R-3m", "property": "magnetic moments under pressure", "method": {"name": "r²SCAN, from cells of slightly less and more volume with the shape and atoms relaxed, at 0 K", "program": "dft", "known_error": "In our tests of r²SCAN on three strongly magnetic metals, the net moment's fall with pressure was within 12% of the measured one in two of them, but three times too small in YFe₂, and in 29 crystals whose d ln m/d ln V was 1 or more, another meta-GGA found no magnetic order in half, and typically differed by a factor of two in the rest."}, "notes": ["The remaining notes are on the crystal's structure and ground state.", "r²SCAN can give a metal moments that are too large, or that the real one lacks, and can choose the wrong order."], "values": {"log_moment_slope_with_log_volume": 1.05, "hydrostatic_bulk_modulus_GPa": 127}, "structure": {"cell": {"a": 4.828, "c": 12.523}, "sites": [["Sc", "6c", 0, 0, 0.3817], ["Co", "9d", 0.5, 0, 0.5], ["Cu", "3a", 0, 0, 0]], "relaxed_in": "r²SCAN", "starting_structure": "a calculated one, made by putting other elements into a structure from the Materials Project or the Crystallography Open Database and relaxing it with the learned potential PET-OMat"}, "ground_state": {"method": "r²SCAN", "program": "dft", "energy_above_hull_meV_per_atom": 0, "magnetic_order": "ferromagnetic"}, "notes_on_the_results": {"notes": ["With 2% less and more volume (steps of 0.02 in ln V), and the shape and atoms relaxed, in the same magnetic order, the pressure changes by +2.67 and −2.41 GPa, which is a bulk modulus of 127 GPa. Each 1% of volume changes a by 0.27% and c by 0.47%.", "The integral of the spin density's size, which is 1.05 μB per atom, changes by −2.13% when squeezed and by +2.08% when stretched, so d ln m/d ln V is 1.05. The net moment changes by −0.051 and +0.058 μB per formula unit."]}, "run_times": {"this_property": ["r²SCAN relaxation in a fixed cell, 5 runs (6 atoms, 10×10×10 k-mesh, spin-polarised): from 9 s to 20 s (both of those: 1 step) on 16 vCPUs, summing to 72 s."]}}